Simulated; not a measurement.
{"formula": "YNiSb", "space_group": "F-43m", "property": "an insulator's quasiparticle gap, as photoemission measures it", "method": {"name": "G₀W₀, starting from the crystal as relaxed in r²SCAN", "program": "dft", "settings": {"start": "PBE"}, "as_run": ["G₀W₀ from PBE, by the DFT code, on the structure that r²SCAN relaxed in the DFT code, with the screening's full dependence on frequency and without spin–orbit coupling or phonons."], "by_quantity": ["band gap, least direct gap: G₀W₀ from PBE"], "in_general": "One step of many-body perturbation theory corrects a starting functional's band edges for screened exchange and correlation. Excitons, phonons and spin–orbit coupling, which usually lower absorption edges, are left out. Started from r²SCAN it averaged 0.1 eV above 24 simple solids' measured gaps, and started from HSE06 0.3, scattering by 0.2. Those tests extrapolated the basis, where this calculation takes the DFT code's correction for it, and their errors needn't hold where compact d or f levels form a band edge. The DFT code calculates the quasiparticle levels. Our own scripts extrapolate them in k-points, apply the DFT code's correction for the incomplete basis, interpolate the corrections onto the crystal's denser bands, and for heavy atoms may estimate spin–orbit coupling from its effect in r²SCAN.", "caveats": ["One step of GW depends on its start. From PBE it usually leaves gaps too narrow, most with shallow filled d levels, or where it more than doubles PBE's gap."]}, "notes": ["G₀W₀ from PBE, by the DFT code, on the structure that r²SCAN relaxed in the DFT code, with the screening's full dependence on frequency and without spin–orbit coupling or phonons."], "caution": "Some of these results are doubtful; see the notes after them.", "structure": {"cell": {"a": 6.33}, "sites": [["Y", "4a", 0, 0, 0], ["Ni", "4c", 0.25, 0.25, 0.25], ["Sb", "4b", 0.5, 0.5, 0.5]], "relaxed_in": "r²SCAN", "starting_structure": "a measured one from the Crystallography Open Database"}, "values": {"band_gap_by_G₀W₀_from_PBE_in_eV": 0.39, "least_direct_gap_by_G₀W₀_from_PBE_in_eV": 1.28, "excess_of_the_least_direct_gap_over_the_band_gap_by_G₀W₀_from_PBE_in_eV": 0.89}, "notes_on_the_results": {"notes": ["Band gap by G₀W₀: 0.39 eV, indirect, from Γ to X. The least direct gap is 1.28 eV, at a point near k = (0.13, 0.04, 0.01). Here k is in the reciprocal axes of the conventional cell.", "In PBE, G₀W₀'s two edge states lie 0.31 eV apart. The quasiparticles' weights Z are 0.76 at the top and 0.70 at the bottom.", "Convergence: 343 k-points, with the screening and the empty bands cut off at 100 eV, give an unconverged 0.80 eV between the final edge states. Extrapolating the mesh, from 128 and 343 points, changes that by 0.00 eV. The DFT code's own correction for the incomplete basis, taken from two further runs on that finer mesh, one without it and one with it and with the program's own choice of bands and screening cutoff, changes those states' separation by −0.40 eV. An edge lies between the mesh's points, where the correction is interpolated. The numerical error is about ±0.25 eV, mostly from the basis. That error's share from the basis isn't measured for this crystal, but is taken as 40% of the correction, and at least 0.25 eV.", "The compact d levels of Ni converge very slowly with the basis in GW, so where they form a band edge, the gap rests on the DFT code's correction for that basis, and may be off by a few tenths of an eV. If the gap lies between d levels of Ni, it is among the least sure in GW, and two starts can differ by over 0.5 eV. Spin–orbit coupling narrows r²SCAN's gap by 0.04 eV."], "on_the_method": {"caveats": ["The compact d levels of Ni converge very slowly with the basis in GW, so where they form a band edge, the gap rests on the DFT code's correction for that basis, and may be off by a few tenths of an eV.", "An edge lies between the mesh's points, where the correction is interpolated. The numerical error is about ±0.25 eV, mostly from the basis. That error's share from the basis isn't measured for this crystal, but is taken as 40% of the correction, and at least 0.25 eV."], "uncertainty_of_the_calculation": {"band gap": "0.25 eV"}}}, "run_times": {"this_calculation": ["G₀W₀@PBE quasiparticle energies with their ground state, 2 runs (3 atoms, 166 bands, 100 eV screening cutoff): 39 s (128 k-points) and 3.9 min (7×7×7 k-mesh) on 4 vCPUs.", "G₀W₀@PBE quasiparticle energies without the basis correction, with their ground state (3 atoms, 7×7×7 k-mesh, 166 bands, 100 eV screening cutoff): 2.1 min on 4 vCPUs (Intel Xeon).", "G₀W₀@PBE quasiparticle energies with the basis correction, with their ground state (3 atoms, 7×7×7 k-mesh, 121 bands, 100 eV screening cutoff): 86 s on 4 vCPUs (Intel Xeon).", "r²SCAN single point with band energies, 2 runs (3 atoms, 7×7×7 k-mesh): 2 s (bands at 3 k-points) and 4 s (bands at 24 k-points) on 4 vCPUs.", "r²SCAN+SOC single point with band energies (3 atoms, 6×6×6 k-mesh, with a search for the band edges over many further k-points): 23 s on 4 vCPUs (Intel Xeon).", "Together these used 34 vCPU-minutes."]}}